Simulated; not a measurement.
{"formula": "MgIr2In4", "space_group": "R-3m", "property": "orbital make-up of the electronic states", "method": {"name": "r²SCAN, with Löwdin's projections of the states", "program": "our DFT code", "known_error": "In our tests on 61 crystals, our DFT code and VASP agreed within 0.05 eV on a centre and 1 point on a share nine times in ten, but another choice of orbitals often changes a share by 10 to 60% of itself, and typically moves a centre by 0.1 eV, or by 0.3 for an early metal's d and 0.7 for a metal's p."}, "notes": ["Our DFT code projects the states on free atoms' orbitals, made orthogonal by Löwdin's method, and our own script averages over energy, so counts and shares are approximate.", "A shell's centre is the mean energy of the middle 80% of its filled states, over all its element's atoms, and its marks are the means around their 10% and 90% points. Its count includes its share of the bonds, so a formally empty shell has one too.", "Energies are from the Fermi level, and states are counted down to −12 eV, or −17 for In 5s and In 5p. A shell may have gaps between its marks, so its centre is a mean and needn't be a level. Weight in a distant band can pull a mark far out, and the centre too.", "Densities of states are of both spins, and are converged to about 5%, except beside narrow peaks and in dips. Those at the Fermi level are averaged over about 0.1 eV, so beside a steep edge they take in its tail.", "The rest of the states lies in shells that aren't named, such as most elements' outer s, or in no orbital, as between the atoms. Most metals' empty p shells aren't projected on, so their neighbours' counts and shares take in part of that weight.", "These states are calculated without spin–orbit coupling, which would split In 5p and Ir 5d."], "structure": {"cell": {"a": 4.508, "c": 26.961}, "sites": [["Mg", "3a", 0, 0, 0], ["Ir", "6c", 0, 0, 0.0968], ["In", "6c", 0, 0, 0.1996], ["In", "6c", 0, 0, 0.4026]], "relaxed_in": "r²SCAN", "starting_structure": "a calculated one from the Alexandria database"}, "values": {"filled_shells": {"Ir 5d": {"electrons_per_atom": 8.3, "centre_eV": -2.45, "lower_mark_eV": -4.1, "upper_mark_eV": -1.3}, "In 5s": {"electrons_per_atom": 1.2, "centre_eV": -5.8, "lower_mark_eV": -8.5, "upper_mark_eV": -2.1}, "In 5p": {"electrons_per_atom": 2.0, "centre_eV": -3.36, "lower_mark_eV": -7.2, "upper_mark_eV": -0.6}}, "states_at_the_fermi_level_per_eV_per_atom": 0.42, "mean_states_per_eV_per_atom_in_ranges_from_the_fermi_level": {"−1.5 to 0 eV": 0.44, "−0.3 to 0 eV": 0.41, "0 to 0.3 eV": 0.48, "0 to 1.5 eV": 0.43}, "shares_at_the_fermi_level_percent": {"In 5p": 49, "Ir 5d": 33, "In 5s": 9, "the rest": 9}, "states_at_the_fermi_level_per_eV_per_atom_of_its_element": {"Ir 5d": 0.49, "In 5s": 0.063, "In 5p": 0.37}}, "ground_state": {"method": "r²SCAN", "program": "our DFT code", "energy_above_hull_meV_per_atom": 77, "magnetic_order": "none"}, "notes_on_the_results": {"notes": ["Within 1.5 eV of the Fermi level the density of states, per eV and atom and averaged over about 0.1 eV, is highest (0.66) at −1.40 eV. Within 1.5 eV of the Fermi level it is lowest (0.32) at the upper end of that range."]}, "run_times": {"this_property": ["Our DFT code, r²SCAN single point with density of states (7 atoms, 9×9×9 k-mesh, 17×17×17 k-mesh for the density of states): 28 s on 16 vCPUs (AMD EPYC)."]}}